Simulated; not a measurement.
{"formula": "CdF2", "space_group": "Fm-3m", "property": "band gap", "method": {"name": "HSE06, without phonons or spin–orbit coupling, but for the values that name the coupling", "program": "our DFT code", "known_error": "In our tests on ten ionic halides to which it gave 4 to 6 eV, HSE06 was 1.1 to 2.6 eV narrower than the measured band gap."}, "values": {"band_gap_eV": 5.21, "gap_type": "indirect", "valence_top_at": "W", "conduction_bottom_at": "Γ", "least_direct_gap_eV": 5.79, "least_direct_gap_at": "Γ", "band_gap_with_spin_orbit_eV": 5.21}, "measured": ["The measured band gap is 7.8 eV, an indirect gap, at an unstated temperature, taken here to be of the form with space group Fm-3m (quoted by Cadelano and Cappellini, arXiv:1107.5962, 2011).", "The measured least direct gap is 8.4 eV, at an unstated temperature (quoted by Cappellini et al., arXiv:1302.2571, 2013).", "Another published value of the least direct gap is 8.7 eV, at an unstated temperature, where another measurement gave 8.4 eV (quoted by Cappellini et al., arXiv:1302.2571, 2013).", "A measured gap includes the effects of vibrations and of spin–orbit coupling, which usually narrow it, and an optical one is lower again by the exciton's binding. Where the gap is indirect, a value that isn't said to be direct or indirect may be the lowest direct gap.", "Measured: band gap 8.0 eV (approximate).", "Measured: smallest direct gap 8.4 eV.", "Measured: smallest direct gap 8.7 eV."], "structure": {"cell": {"a": 5.389}, "sites": [["Cd", "4a", 0, 0, 0], ["F", "8c", 0.25, 0.25, 0.25]], "relaxed_in": "r²SCAN", "starting_structure": "a measured one from the Crystallography Open Database"}, "ground_state": {"method": "r²SCAN", "program": "our DFT code", "energy_above_hull_meV_per_atom": 0, "band_gap_eV": 3.79, "magnetic_order": "none"}, "notes_on_the_results": {"notes": ["Spin–orbit coupling doesn't change the gap in r²SCAN on this structure, and so is taken not to change HSE06's.", "The remaining notes are on the crystal's structure and ground state.", "Only estimates put some other structures of this formula higher, so one may still be lower. They rest on stored DFT results in our DFT code's r²SCAN+rVV10 and VASP's r²SCAN+D4, shifted by a fit to the scale of our DFT code's r²SCAN. Only the shift depends on structures that a learned potential relaxed."]}, "run_times": {"this_property": ["Our DFT code, HSE06 single point with band energies (3 atoms, 5×5×5 k-mesh, bands at 3 k-points): 5 s on 16 vCPUs (AMD EPYC).", "Our DFT code, r²SCAN+SOC single point with band energies (3 atoms, 6×6×6 k-mesh, with a search for the band edges over many further k-points): 4 s on 4 vCPUs (AMD EPYC).", "Together these used 96 vCPU-seconds.", "Of these, the runs added for a study of the band edges with spin–orbit coupling (methods run: r²SCAN+SOC) used 16 vCPU-seconds.", "A calculation may also rest on runs that weren't added for it."]}}